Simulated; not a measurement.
{"formula": "Ni7PdSi8", "space_group": "P-1", "property": "lattice thermal conductivity", "of": {"temperature_K": 300}, "method": {"name": "the phonons' Boltzmann equation with three-phonon, four-phonon and isotope scattering but none by electrons, and wave-like tunnelling between branches, on forces from r²SCAN", "program": "The DFT code, phono3py 4.13 and FourPhonon 1.3, with our own scripts for the force constants", "known_error": "In our test on six metals, against the lattice's part in published calculations that have the electrons' scattering, three came within 15% and three were about 2 to 4 times too high, and four carbides and nitrides that we checked for their high values were 4 to 9 times too high."}, "notes": ["The conductivity is the ordered model's. Scattering by disorder is left out, so the disordered alloy's may be several times lower, above all where it mixes unlike masses.", "The conductivity is a mean over directions, for the perfect lattice as it is at 0 K, whether or not that survives to this temperature.", "The force constants were fitted to the forces in 142 randomly displaced supercells, without the long-range forces of Born charges, which need a gap.", "In r²SCAN the crystal has no gap, or one of under 0.1 eV. Heat that electrons carry, which is most of a good metal's, is left out, and so is their scattering of phonons. In our test, InAs, InSb and black phosphorus, whose calculated gaps are under 0.1 eV, came within 13% of their measured conductivities. Cu, TiC and θ-TaN came within 15% of the lattice's part in published calculations that have that scattering, but W was 4 times as high. Al was about 2 to 3.5 times as high as published even without it. TiN, HfN, TaC and NbC, which were checked for their high values, were 4 to 9 times as high as published lattice parts.", "The strongest bonds set the cubic forces' share, which says little of a loosely held atom.", "The carriers' medians are weighted by the heat that each mode carries, and that of the free path needn't be the product of the other two. These medians follow whichever modes still carry the heat, so more scattering can raise them.", "Branches are counted from the lowest at each wavevector.", "The phonons' mesh has 175 wavevectors, and a listed mode's share of the heat is that of all its equivalent wavevectors together. The modes nearest Γ also stand for the longer waves that the mesh misses, so their shares, and those of the lowest frequencies, depend on the mesh.", "Tunnelling between branches is in the conductivity, and is left out of the shares of the heat and of the medians.", "The grains' walls are taken to scatter every phonon. The values by axis within one grain have the bulk crystal's tunnelling.", "This cell is nearly made up of copies of a smaller one, whose branches it folds together, so tunnelling's share isn't settled. In our test, on structures that a learned potential relaxed and with its forces, practically pure MgO, Si and AlN in cells of 16 to 64 atoms got 11 to 25% less conductivity than in their own cells, and up to 22% of it counted as tunnelling, against under 1%.", "An element's sites are numbered in the order in which the structure lists them.", "The heat capacity and the diffusivity too are the vibrations' alone.", "The supercells' electrons are smeared by 0.2 eV, which weakens any anomaly that comes from the Fermi surface.", "Wavevectors q are in the reciprocal axes of the conventional cell."], "values": {"conductivity_W_per_m_K": 6.4, "conductivity_by_axis_W_per_m_K": {"a": 6.6, "b": 6.7, "c": 6.2}, "principal_conductivities_W_per_m_K": [5.8, 6.6, 6.7], "isotopically_pure_conductivity_W_per_m_K": 6.5, "conductivity_in_100_nm_grains_W_per_m_K": 4.1, "conductivity_by_axis_within_one_100_nm_grain_W_per_m_K": {"a": 4.3, "b": 4.4, "c": 4.0}, "frequency_below_which_heat_is_carried_in_100_nm_grains_cm-1": {"50%": 77, "90%": 140}, "percent_of_heat_by_the_lowest_three_branches_in_100_nm_grains": 71, "lattice_thermal_diffusivity_mm2_per_s": 2.2, "isochoric_heat_capacity_MJ_per_m3_K": 2.95, "heat_carriers": {"median_free_path_nm": 49, "median_speed_km_per_s": 3.8, "median_lifetime_ps": 11, "percent_of_heat_capacity_that_carries_half_the_heat": 0.47}, "frequency_below_which_heat_is_carried_cm-1": {"50%": 69, "90%": 125}, "percent_of_heat_by_frequency_cm-1": {"0 to 40": 16, "40 to 60": 22, "60 to 80": 27, "80 to 100": 16, "100 to 120": 8, "120 to 140": 5, "140 to 160": 2, "over 160": 4}, "percent_of_heat_by_branch": {"1": 28, "2": 22, "3": 30, "4": 4, "5": 2, "6": 2, "7 to 96": 12}, "modes_that_carry_the_most_heat": [{"branch": 3, "at": "q = (1/7, 0, 0)", "equivalent_wavevectors": 2, "frequency_cm-1": 52, "speed_km_per_s": 7.0, "lifetime_ps": 26, "percent_of_heat": 3.8}, {"branch": 3, "at": "q = (0, 0, 1/5)", "equivalent_wavevectors": 2, "frequency_cm-1": 58, "speed_km_per_s": 5.6, "lifetime_ps": 31, "percent_of_heat": 3.2}, {"branch": 3, "at": "q = (1/7, 0, −1/5)", "equivalent_wavevectors": 2, "frequency_cm-1": 63, "speed_km_per_s": 6.8, "lifetime_ps": 17, "percent_of_heat": 2.9}, {"branch": 3, "at": "q = (1/7, −1/5, 0)", "equivalent_wavevectors": 2, "frequency_cm-1": 66, "speed_km_per_s": 6.3, "lifetime_ps": 19, "percent_of_heat": 2.7}, {"branch": 3, "at": "q = (0, 1/5, −1/5)", "equivalent_wavevectors": 2, "frequency_cm-1": 73, "speed_km_per_s": 6.8, "lifetime_ps": 14, "percent_of_heat": 2.6}, {"branch": 3, "at": "q = (0, 1/5, 0)", "equivalent_wavevectors": 2, "frequency_cm-1": 73, "speed_km_per_s": 6.8, "lifetime_ps": 14, "percent_of_heat": 2.6}, {"branch": 1, "at": "q = (1/7, 0, 0)", "equivalent_wavevectors": 2, "frequency_cm-1": 24, "speed_km_per_s": 3.9, "lifetime_ps": 51, "percent_of_heat": 2.3}, {"branch": 3, "at": "q = (1/7, 1/5, −1/5)", "equivalent_wavevectors": 2, "frequency_cm-1": 76, "speed_km_per_s": 6.4, "lifetime_ps": 14, "percent_of_heat": 2.1}], "heat_capacity_weighted_anharmonic_linewidth_percent_of_frequency": 1.2, "cubic_forces_at_classical_thermal_displacements_percent_of_harmonic": 18, "four_phonon_percent_of_heat_carrying_phonons_scattering": 3, "tunnelling_percent_of_conductivity": null}, "structure": {"cell": {"a": 7.653, "b": 7.67, "c": 8.481, "alpha": 114.39, "beta": 114.27, "gamma": 94.95}, "sites": [["Ni", "2i", 0.029, 0.3393, 0.3773], ["Ni", "2i", 0.1616, 0.9668, 0.6213], ["Ni", "2i", 0.2247, 0.9147, 0.1267], ["Ni", "2i", 0.2777, 0.5907, 0.8701], ["Ni", "2i", 0.3405, 0.5273, 0.3751], ["Ni", "2i", 0.4137, 0.2195, 0.1277], ["Ni", "2i", 0.4686, 0.1564, 0.6196], ["Pd", "2i", 0.0921, 0.2783, 0.8748], ["Si", "2i", 0.064, 0.6349, 0.382], ["Si", "2i", 0.1118, 0.1894, 0.1309], ["Si", "2i", 0.1414, 0.0673, 0.3821], ["Si", "2i", 0.2111, 0.622, 0.1345], ["Si", "2i", 0.3063, 0.8897, 0.8744], ["Si", "2i", 0.3629, 0.4448, 0.6257], ["Si", "2i", 0.4016, 0.3053, 0.8747], ["Si", "2i", 0.4418, 0.8598, 0.6236]], "relaxed_in": "r²SCAN", "starting_structure": "an ordered model of a disordered alloy, made by putting other elements into a structure from the Materials Project or the Crystallography Open Database and relaxing it with the learned potential PET-OMat"}, "ground_state": {"method": "r²SCAN", "program": "dft", "energy_above_hull_meV_per_atom": 21, "magnetic_order": "none"}, "notes_on_the_results": {"notes": ["The direction of the lowest principal value lies 5° from the normal to a and b.", "The conductivity would be 3% higher without four-phonon scattering, and unchanged in the relaxation-time approximation.", "Our own correction for the longest sound waves, which phono3py's mesh samples poorly, gives 18% of the conductivity.", "Tunnelling isn't calculated again for the mean values without four-phonon scattering, with one isotope of each element and in grains, but is held at 0.42 W/(m K).", "By the fitted force constants, the lowest optical mode at Γ is 108 cm⁻¹, with 71% of its kinetic energy on Pd, 16% on Ni and 14% on Si; and the lowest mode of the waves that double the cell, at q = (0, 1/2, 1/2), is 76 cm⁻¹, with 41% of its kinetic energy on Ni (14% on Ni7), 32% on Pd and 26% on Si.", "A separate calculation of its harmonic spectrum, by frozen waves, found no imaginary mode at its own wavevectors."]}, "run_times": {"this_property": ["Drawing of randomly displaced supercells: 7 s on 4 vCPUs (AMD EPYC).", "r²SCAN single point, 146 runs: from 58 s (96 atoms, 18 k-points) to 6.3 min (160 atoms, 18 k-points) on 16 vCPUs (AMD EPYC), summing to 5.6 h.", "phono3py and FourPhonon, phonon Boltzmann transport with three-phonon scattering and randomly sampled four-phonon processes, after a fit of force constants to given forces (32 atoms, 175 three-phonon q-points): 31 min on 32 vCPUs (Intel Xeon).", "Together these used 106 vCPU-hours."]}}